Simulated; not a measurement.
{"film": "amorphous InGaZnO₄ (cooled at 270 K/ps)", "defect": "an oxygen vacancy", "method": "Plane-wave PAW DFT in VASP 6.6.1, with the potentials In_d, Ga_d_GW, Zn, O and H, at 450 eV, in a periodic amorphous cell of about 72 metal atoms, made self-consistent at the one k-point (¼, ¼, ¼). Each run begins with a rough one in PBEsol, which in a charged cell gives a BRMIX warning, as it starts from neutral atoms. Every run is a single point at a structure that r²SCAN relaxed in our DFT code, in a cell that a learned potential had quenched. A defect's structure is a minimum from a search about one site. It needn't be the lowest there, nor its charge the stable one. The cell has one defect for about 100 O, and a uniform background cancels any charge. Its O are matched to the perfect film's by the least movement, which also names any vacant site, and a distance from the defect is from the nearest of that site and its H. r²SCAN and LAK are meta-GGAs, and HSE06 is a screened hybrid. A quadrupole coupling, as NMR sees it, is C_Q = eQV_zz/h, where V_zz is the largest principal value in size of the electric field gradient at the nucleus, with the atoms at rest and no spin. η is that tensor's asymmetry, from 0 to 1, and near 1 the sign of C_Q means little. Q is 2.85783 for ²H, −25.58 for ¹⁷O, 772 for ¹¹⁵In, 107 for ⁷¹Ga and 122 for ⁶⁷Zn, in mb (Pyykkö, Mol. Phys. 116, 1328, 2018), the last good to 8%. The cores are frozen, so their polarisation is left out. The atoms described are any H, any hydroxyl's O, the nearest metal to any H on metal and, where electrons are trapped, the nearby metal or pair of metals whose spheres gain most s electrons in r²SCAN. Beside an H, those must also match the metals that hold the electrons in our DFT code. If that leaves no O or no metal, the most changed one is added, which is that within 4 Å whose 1s level the defect moves most, up or down. In, Ga and Zn count as bonded to O within 2.65, 2.35 and 2.5 Å, and to H within 2.45, 2.2 and 2.25, and H to O within 1.3.", "film's_making": "The film is modelled by 8 cubic, periodic and stoichiometric cells of 168 atoms, with no surface and no hydrogen of their own. A learned potential cooled each from a melt, at 270 K/ps from 1,900 to 700 K, at no pressure. r²SCAN relaxed the cells to zero pressure, though a cube keeps a shear stress of about 1 GPa, and aged them: it put a vacancy (neutral, and +2) or a proton at each O, or a hydride beside each metal atom, relaxed, undid that and relaxed again, and kept any form that was over 0.04 eV lower with no O–O or metal–metal bond. A wider search can still find lower ones. A sputtered or ALD film isn't made so, and its structure may differ.", "known_errors": "Against PySCF's r²SCAN with all electrons in 11 small molecules, the gradients at In, Ga and Zn were on average 10 to 12% too small with the usual potentials, and 2 to 4% with semicore ones, which free the next s and p shells. With either they were about 4% too small at O, and 3% too large at H. In four cells of amorphous InGaZnO₄, semicore potentials raised In's by 10%, Ga's by 9% and Zn's by 4%. No value here is corrected for that. In five defects' cells with the usual potentials, a cutoff of 600 eV or four k-points moved an element's in r²SCAN by under 1% on average. No larger cell was tried, and no second code has repeated a film.", "lab_check": "Against seven measured couplings of Zn, Ga and O in crystalline oxides and hydroxides, r²SCAN's median miss was 20%, which misses our bar of 15%, LAK's 20% and HSE06's 18%. r²SCAN's were 20 to 26% too small at three Ga, 43% at the one Zn, and up to 17% too large at three O. With semicore potentials, which we tried afterwards, its median miss was 18%. We found none at In or H, or in a film.", "series": "Quadrupole couplings: oxygen vacancies in amorphous InGaZnO₄ (cooled at 270 K/ps)", "cell": {"name": "cell 5, site 122", "atoms_with_no_defect": "In24 Ga24 Zn24 O96", "side_Å": 12.91, "film's_density_g/cm³": 5.75}, "charge": "0", "metals_about_the_vacant_site_in_the_perfect_film": "InGa2Zn", "atoms_within_4_Å_of_the_defect_or_described_below,_by_their_numbers_in_this_cell,_xyz_in_Å": "the vacant site: 0.00 0.00 0.00; In 0: -0.83 -0.68 -0.62; Ga 31: 1.49 -0.33 0.80; O 88: -0.36 0.98 -1.99; Ga 27: -0.21 2.23 -0.69; O 133: -0.62 2.24 1.13; Zn 61: -1.19 0.59 2.22; O 148: 0.47 -0.40 2.53; O 106: -2.77 0.12 -0.82; O 130: -0.30 -2.58 -1.29; O 150: 2.37 1.18 1.39; O 107: 2.87 -0.07 -0.90; O 131: -2.28 -1.07 1.69; O 153: 2.15 -2.17 1.11; O 138: 1.26 3.26 -0.61; In 20: 1.42 -3.32 -0.53; O 72: 1.50 -0.60 -3.43; In 18: 1.53 3.16 1.47; Ga 30: 0.54 1.31 -3.55; Zn 53: 0.96 -2.55 2.75; O 82: -1.68 3.34 -1.18; Zn 50: -3.82 -0.89 0.40; Ga 37: 2.95 -1.06 -2.42", "about_this_form": ["The perfect film here is a lower form of the cell, to which the search for this defect led."], "nuclei": [{"nucleus": "¹⁷O of atom 133", "is": "the most changed O within 4 Å", "neighbours_(and_how_many_O_each_metal_has)": "Ga at 1.86 Å (4 O), Zn at 2.05 Å (4 O), In at 2.18 Å (6 O), In at 2.36 Å (6 O)", "from_the_defect_Å": 2.58, "in_the_perfect_film": "Ga at 1.93 Å (5 O), Zn at 2.03 Å (5 O), In at 2.12 Å (6 O), In at 2.28 Å (6 O)", "moved_from_there_Å": 0.12, "in_the_perfect_film_in_r²SCAN": {"C_Q_MHz": -0.81, "η": 0.81}, "C_Q_MHz": {"r²SCAN": 1.9, "LAK": 1.79, "HSE06": 1.91}, "η": {"r²SCAN": 0.53, "LAK": 0.59, "HSE06": 0.52}}, {"nucleus": "¹¹⁵In of atom 0", "is": "a metal with a share of the trapped electrons", "neighbours": "O at 2.08, 2.11 and 2.21 Å; nearest metal Ga at 2.74 Å", "from_the_defect_Å": 1.24, "in_the_perfect_film": "O at 2.07, 2.10, 2.13, 2.14 and 2.16 Å; nearest metal Zn at 2.95 Å", "moved_from_there_Å": 1.01, "s_electrons_gained_in_r²SCAN": 0.14, "in_the_perfect_film_in_r²SCAN": {"C_Q_MHz": 326, "η": 0.37}, "C_Q_MHz": {"r²SCAN": 311, "LAK": 316, "HSE06": 333}, "η": {"r²SCAN": 0.48, "LAK": 0.49, "HSE06": 0.47}}, {"nucleus": "⁷¹Ga of atom 31", "is": "a metal with a share of the trapped electrons", "neighbours": "O at 1.85, 1.98, 2.02 and 2.20 Å; nearest metal In at 2.74 Å", "from_the_defect_Å": 1.72, "in_the_perfect_film": "O at 1.83, 1.85, 1.92, 2.02 and 2.13 Å; nearest metal Zn at 2.99 Å", "moved_from_there_Å": 0.13, "s_electrons_gained_in_r²SCAN": 0.08, "in_the_perfect_film_in_r²SCAN": {"C_Q_MHz": 15.3, "η": 0.79}, "C_Q_MHz": {"r²SCAN": -20.2, "LAK": -21.1, "HSE06": -20.8}, "η": {"r²SCAN": 0.2, "LAK": 0.27, "HSE06": 0.22}}], "other_atoms_within_4_Å": {"columns": "the atom (and its neighbours), its distance from the defect in Å, C_Q in MHz in the perfect film in r²SCAN, the same here in r²SCAN, LAK and HSE06, and η here in r²SCAN", "rows": ["O 88 (InGa2) 2.24 4.87 5.25 4.98 5.45 0.49", "Ga 27 (4 O, was 5 O) 2.34 18.0 22.1 22.3 23.1 0.86", "Zn 61 (4 O, was 5 O) 2.59 19.1 19.7 20.2 19.8 0.76", "O 148 (Ga2Zn2) 2.61 2.74 3.36 3.15 3.45 0.33", "O 106 (In2Zn) 2.90 5.44 6.17 5.80 6.42 0.60", "O 130 (In2Zn) 2.90 -4.81 4.69 4.18 4.96 0.80", "O 150 (InGa2) 2.99 4.38 4.78 4.53 4.95 0.41", "O 107 (Ga3) 3.01 5.85 5.64 5.23 5.85 0.28", "O 131 (InZn3) 3.04 -2.20 -2.18 -2.19 -2.17 0.81", "O 153 (In2GaZn) 3.25 2.64 2.15 2.02 2.28 0.70", "O 138 (InGaZn) 3.55 5.07 4.62 4.28 4.83 0.07", "In 20 (4 O) 3.65 198 194 192 209 0.17", "O 72 (Ga3Zn, was Ga3) 3.79 -4.23 -4.14 -3.90 -4.30 0.77", "In 18 (6 O) 3.80 -192 -193 -190 -204 0.52", "Ga 30 (5 O) 3.83 -16.1 14.8 15.1 15.5 0.88", "Zn 53 (4 O) 3.87 -24.4 30.2 30.7 30.8 0.65", "O 82 (In2Ga2) 3.92 -2.43 -1.73 -1.61 -1.81 0.76", "Zn 50 (4 O) 3.94 18.1 -21.2 -21.4 -22.1 0.78", "Ga 37 (4 O) 3.96 11.5 12.6 12.6 13.0 0.47"]}, "run_times": ["r²SCAN ground state, with core levels and field gradients, in VASP, 2 runs (167 to 168 atoms): 845 to 920 s each on 16 vCPUs (AMD EPYC).", "LAK ground state, with core levels and field gradients, in VASP (167 atoms): 903 s on 16 vCPUs (AMD EPYC).", "HSE06 ground state, with core levels and field gradients, in VASP (167 atoms): 3,270 s on 16 vCPUs (AMD EPYC)."]}